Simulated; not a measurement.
{"formula": "Mg2Au2Ga", "space_group": "P4/mbm", "property": "relaxed structure and formation energy", "method": {"name": "r²SCAN", "program": "our DFT code", "known_error": "On alloys and other crystals with few anions or none in our tests, it missed measured formation enthalpies by 0.05 eV per atom and volumes by 1.5% on average. Its competing phases and elements may have used any of our builds. Put on one zero, their energies agreed within 0.13 meV per atom in nine of ten, but about one magnetic run in fifty ended in another state."}, "notes": ["A learned potential took the relaxation's first steps, and DFT finished it. No distortion of lower symmetry was looked for, except any that an order of spins or orbitals brings, so the crystal may be unstable against one.", "The values with spin–orbit coupling rest on a further run, with no atom moved. All the others leave it out. In our tests on six compounds, our DFT code and VASP differed by 0.01 eV per atom on average in the coupling's effect on the formation energy.", "The hull is built from a list of measured and predicted phases of these elements, in the same method. Most of those were relaxed by a learned potential and then loosely by DFT, which in a few left the potential's cell as it was.", "In our tests the cohesive energies of 22 transition metals missed by 0.4 eV per atom on average, and a compound carries its elements' errors in proportion.", "The states at the Fermi level are averaged over about 0.1 eV.", "The formation energy is relative to hcp Mg, fcc Au and α-Ga.", "Our list of phases has no other structure of this formula, so none was compared."], "values": {"formation_energy_eV_per_atom": -0.432, "energy_above_hull_meV_per_atom": 80, "cohesive_energy_eV_per_atom": 3.05, "band_gap_eV": 0.0, "states_at_fermi_level_per_eV_per_atom": 0.28, "unenhanced_sommerfeld_coefficient_mJ_per_K2_per_mol_of_atoms": 0.66, "density_g_per_cm3": 9.19, "volume_Å3_per_atom": 18.52, "magnetic_order": "none", "formation_energy_with_spin_orbit_eV_per_atom": -0.444, "band_gap_with_spin_orbit_eV": 0.0, "states_at_fermi_level_with_spin_orbit_per_eV_per_atom": 0.28, "dimensions_of_bonding": 3, "is_polar": false, "nearest_neighbours_Å": {"Mg–Au": 2.71, "Au–Ga": 2.74}, "neighbours": {"Mg": "6 Au (2 at 2.71 and 4 at 2.82 Å), 1 Mg at 3.16 Å and 4 Ga at 3.25 Å", "Au": "6 Mg (2 at 2.71 and 4 at 2.82 Å), 2 Ga at 2.74 Å and 1 Au at 2.91 Å", "Ga": "4 Au at 2.74 Å and 8 Mg at 3.25 Å"}, "shortest_distances_of_other_pairs_Å": {"Ga–Ga": 3.64}, "lowest_mixture_of_other_formulas": [{"formula": "MgAuGa", "space_group": "P-62m", "share_of_atoms": 0.6, "formation_energy_eV_per_atom": -0.447, "structure_is_from": "the Materials Project"}, {"formula": "MgAu", "space_group": "Pm-3m", "share_of_atoms": 0.4, "formation_energy_eV_per_atom": -0.61, "structure_is_from": "the Materials Project"}], "energy_above_that_mixture_meV_per_atom": 80}, "structure": {"cell": {"a": 7.129, "c": 3.644}, "sites": [["Mg", "4g", 0.1567, 0.6567, 0], ["Au", "4h", 0.3556, 0.8556, 0.5], ["Ga", "2b", 0, 0, 0.5]], "relaxed_in": "r²SCAN", "before_relaxation": {"source": "a calculated one from the Alexandria database", "space_group": "P4/mbm", "cell": {"a": 7.259, "c": 3.629}, "sites": [["Mg", "4g", 0.1563, 0.6563, 0], ["Au", "4h", 0.3559, 0.8559, 0.5], ["Ga", "2b", 0, 0, 0.5]]}}, "notes_on_the_results": {"notes": ["No lower state came from starting with parallel spins."]}, "run_times": {"relaxation_and_ground_state": ["The learned potential PET-MAD, first guess at the structure, which DFT may not use (10 atoms): 11 s on 4 vCPUs (AMD EPYC).", "Our DFT code, r²SCAN single point, 5 runs (10 atoms): from 13 s (225 k-points, light settings) to 28 s (450 k-points) on 4 vCPUs (Intel Xeon), summing to 97 s.", "Our DFT code, r²SCAN relaxation (10 atoms, 192 k-points, 7 steps): 35 s on 4 vCPUs (Intel Xeon).", "Our DFT code, r²SCAN relaxation (10 atoms, 450 k-points, 6 steps): 14 s on 16 vCPUs (Intel Xeon).", "Our DFT code, r²SCAN single point with band energies (10 atoms, 224 k-points, bands at 138 k-points): 5 s on 16 vCPUs (AMD EPYC).", "Our DFT code, r²SCAN single point with density of states (10 atoms, 108 k-points, 864-point k-mesh for the density of states): 32 s on 4 vCPUs (Intel Xeon).", "Our DFT code, r²SCAN+SOC single point with density of states (10 atoms, 108 k-points, 864-point k-mesh for the density of states): 35 s on 16 vCPUs (Intel Xeon).", "Together these used 26 vCPU-minutes."]}}